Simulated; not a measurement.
{"formula": "LaGaC", "space_group": "C2/m", "property": "orbital make-up of the electronic states", "method": {"name": "r²SCAN, with Löwdin's projections of the states", "program": "our DFT code", "known_error": "In our tests on 61 crystals, our DFT code and VASP agreed within 0.05 eV on a centre and 1 point on a share nine times in ten, but another choice of orbitals often changes a share by 10 to 60% of itself, and typically moves a centre by 0.1 eV, or by 0.3 for an early metal's d and 0.7 for a metal's p."}, "notes": ["Our DFT code projects the states on free atoms' orbitals, made orthogonal by Löwdin's method, and our own script averages over energy, so counts and shares are approximate.", "A shell's centre is the mean energy of the middle 80% of its filled states, over all its element's atoms, and its marks are the means around their 10% and 90% points. Its count includes its share of the bonds, so a formally empty shell has one too.", "Energies are from the Fermi level, and states are counted down to −12 eV, or −17 for La 5d, Ga 4s, Ga 4p and C 2p. A shell may have gaps between its marks, so its centre is a mean and needn't be a level. Weight in a distant band can pull a mark far out, and the centre too.", "Densities of states are of both spins, and are converged to about 5%, except beside narrow peaks and in dips. Those at the Fermi level are averaged over about 0.1 eV, so beside a steep edge they take in its tail.", "The rest of the states lies in shells that aren't named, such as most elements' outer s, or in no orbital, as between the atoms. Most metals' empty p shells aren't projected on, so their neighbours' counts and shares take in part of that weight.", "The d shell of La is wide enough to take in part of the neighbours' states, so its weight in the filled states and at the Fermi level can be too high.", "The f shell of La is empty in the free atom, so its count is mixed in from other states, and its weight in the filled states and at the Fermi level depends much on the projection."], "structure": {"cell": {"a": 7.548, "b": 4.166, "c": 8.055, "beta": 104.08}, "sites": [["La", "4i", 0.0811, 0, 0.2998], ["Ga", "4i", 0.3336, 0, 0.9894], ["C", "4i", 0.4141, 0, 0.4602]], "relaxed_in": "r²SCAN", "starting_structure": "a calculated one from the Alexandria database"}, "values": {"filled_shells": {"La 5d": {"electrons_per_atom": 1.9, "centre_eV": -2.73, "lower_mark_eV": -7.2, "upper_mark_eV": -0.4}, "La 4f": {"electrons_per_atom": 0.1, "centre_eV": -2.33, "lower_mark_eV": -5.7, "upper_mark_eV": -0.3}, "Ga 4s": {"electrons_per_atom": 1.0, "centre_eV": -6.81, "lower_mark_eV": -8.9, "upper_mark_eV": -3.4}, "Ga 4p": {"electrons_per_atom": 2.2, "centre_eV": -2.51, "lower_mark_eV": -7.0, "upper_mark_eV": -0.8}, "C 2p": {"electrons_per_atom": 2.9, "centre_eV": -4.42, "lower_mark_eV": -9.3, "upper_mark_eV": -2.2}}, "states_at_the_fermi_level_per_eV_per_atom": 0.21, "mean_states_per_eV_per_atom_in_ranges_from_the_fermi_level": {"−1.5 to 0 eV": 0.45, "−0.3 to 0 eV": 0.23, "0 to 0.3 eV": 0.28, "0 to 1.5 eV": 0.49}, "shares_at_the_fermi_level_percent": {"La 5d": 51, "C 2p": 19, "Ga 4p": 17, "La 4f": 10, "Ga 4s": 1, "the rest": 3}, "states_at_the_fermi_level_per_eV_per_atom_of_its_element": {"La 5d": 0.32, "La 4f": 0.062, "Ga 4s": 0.005, "Ga 4p": 0.11, "C 2p": 0.12}}, "ground_state": {"method": "r²SCAN", "program": "our DFT code", "energy_above_hull_meV_per_atom": 0, "magnetic_order": "none"}, "notes_on_the_results": {"notes": ["Within 1.5 eV of the Fermi level the density of states, per eV and atom and averaged over about 0.1 eV, is highest (0.76) at +1.25 eV. Within 1.5 eV of the Fermi level it is lowest (0.21) at −0.05 eV."]}, "run_times": {"this_property": ["Our DFT code, r²SCAN single point with density of states (6 atoms, 500 k-points, 2,916-point k-mesh for the density of states): 26 s on 16 vCPUs (AMD EPYC)."]}}